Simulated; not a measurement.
{"formula": "HfSiO4", "space_group": "I4_1/amd", "property": "thermal expansion", "method": {"name": "the quasi-harmonic approximation to first order (Grüneisen's relation), by finite displacements in r²SCAN", "program": "The DFT code for the forces and stresses, with our own scripts for the phonons and their sums", "known_error": "In our test of r²SCAN on 31 insulators without moments, mostly simple and all bonded in three dimensions, the mean coefficient near 300 K was typically 9% from the measured one, and nine in ten were within 20%, while the seven whose axes were compared, all uniaxial, were typically 1 × 10⁻⁶/K off along an axis and 4 at worst, which a crystal that expands more may exceed."}, "notes": ["The phonons are frozen waves at 3 special wavevectors, in supercells of up to 48 atoms, with the crystal pulled and pushed by up to 0.8%.", "The modes and the stiffness are kept as at 0 K, so above 300 K a real crystal's coefficient usually rises further than these do.", "The full quasi-harmonic approximation, which lets the crystal soften as it swells, tends to overshoot in insulators. Here it takes each frequency as a straight line in the strain, which raised its value by 1 to 8% in our test on seven cubic crystals.", "Left out are defects, melting and other changes of phase, and any anharmonicity beyond the modes' shift with strain.", "A mean coefficient is over the directions, and at one temperature unless a range is named. The bulk moduli are Reuss's bound. Those at 0 and 300 K are the static lattice's at those temperatures' volumes, so they have only the softening that comes from swelling. The modes are grouped by frequency, and their Grüneisen parameters are weighted by heat capacity. Those, the thermal pressures and any compliances are at the volume of 0 K with zero-point motion, and the mean coefficient is the thermal pressure over three times the modulus there.", "The values leave out spin–orbit coupling.", "The remaining notes are on the crystal's structure and ground state.", "The gap in r²SCAN is typically 20 to 30% too narrow, by our tests."], "values": {"mean_linear_expansion_at_300_K_1e-6_per_K": 2.8, "expansion_by_axis_at_300_K_1e-6_per_K": {"a": 2.1, "b": 2.1, "c": 4.3}, "thermal_pressure_by_axis_at_300_K_MPa_per_K": {"a": 1.7, "b": 1.7, "c": 2.7}, "compliances_at_0_K_per_TPa": {"S11 + S12": 2.45, "S13": -0.77, "S33": 2.52}, "mean_linear_expansion_by_temperature_1e-6_per_K": {"100 K": 0.9, "200 K": 2.0, "300 K": 2.8, "400 K": 3.4, "500 K": 3.7, "700 K": 4.1, "1000 K": 4.4, "1300 K": 4.5}, "mean_linear_expansion_from_300_to_1000_K_1e-6_per_K": 3.9, "fully_quasi_harmonic_expansion_at_300_K_1e-6_per_K": 2.9, "mean_gruneisen_parameter_at_300_K": 0.76, "mean_frequency_by_third_of_the_modes_cm-1": {"lowest": 189, "middle": 391, "highest": 833}, "gruneisen_parameter_by_third_of_the_modes": {"lowest": 0.5, "middle": 1.0, "highest": 0.9}, "part_of_mean_expansion_by_third_of_the_modes_1e-6_per_K": {"lowest": 0.8, "middle": 1.4, "highest": 0.6}, "thermal_pressure_at_300_K_MPa_per_K": 1.9, "zero_point_swelling_percent_of_volume": 0.55, "volume_at_300_K_Å3_per_atom": 10.85, "density_at_300_K_g_per_cm3": 6.9, "static_bulk_modulus_GPa": 235, "bulk_modulus_at_0_K_GPa": 230, "bulk_modulus_at_300_K_GPa": 229, "heat_capacity_at_constant_pressure_at_300_K_J_per_K_mol_atoms": 16.7, "specific_heat_at_300_K_J_per_g_K": 0.37}, "measured": ["The measured linear thermal expansion is 2.77 × 10⁻⁶/K, at 298 K, by x-ray diffraction (Ding et al., Materialia, 2020).", "The measured linear thermal expansion is 4.9 × 10⁻⁶/K, along c, from 293 to 793 K (quoted by Strzelecki et al., Inorganic Chemistry, 2021). Expansion usually quickens as a crystal warms, so a value that takes in higher temperatures tends to lie above the one at 300 K.", "The measured linear thermal expansion is 3 × 10⁻⁶/K, in the basal plane, from 293 to 793 K (quoted by Strzelecki et al., Inorganic Chemistry, 2021). Expansion usually quickens as a crystal warms, so a value that takes in higher temperatures tends to lie above the one at 300 K.", "Measured: density 7 g/cm³ (hafnon, zircon type).", "Measured: density 6.97 g/cm³ (hafnon (zircon type)).", "Measured: density 6.97 g/cm³ (zircon type (hafnon), synthetic).", "Measured: linear thermal expansion coefficient 3.6 10⁻⁶/K (298 to 1573 K, XRD).", "Measured: linear thermal expansion coefficient 3.1 10⁻⁶/K (in the basal plane, 293 to 1293 K).", "Measured: linear thermal expansion coefficient 5.1 10⁻⁶/K (along c, 293 to 1293 K).", "Measured: volume 10.73 Å³/atom (diffraction)."], "structure": {"origin_choice": 2, "cell": {"a": 6.582, "c": 5.971}, "sites": [["Hf", "4a", 0, 0.75, 0.125], ["Si", "4b", 0, 0.25, 0.375], ["O", "16h", 0, 0.0654, 0.1949]], "relaxed_in": "r²SCAN", "starting_structure": "a measured one from the Crystallography Open Database"}, "ground_state": {"method": "r²SCAN", "program": "dft", "energy_above_hull_meV_per_atom": 0, "magnetic_order": "none"}, "notes_on_the_results": {"notes": ["As a check, a set that samples the zone more coarsely (2 special wavevectors, in supercells of up to 24 atoms) gives a mean coefficient of 3.0 × 10⁻⁶/K and a mean Grüneisen parameter of 0.81. Along an axis the two sets' coefficients differ by up to 0.2 × 10⁻⁶/K. Both sets were chosen by the learned potentials PET-OMAD and PET-MAD, which give 2.9 and 3.0 × 10⁻⁶/K for the mean coefficient, on structures that the potentials relaxed and DFT didn't.", "In the coarser set of wavevectors, the Grüneisen parameters of the groups of modes differ by up to 0.13, and their mean frequencies by up to 1%.", "Modes with a negative Grüneisen parameter cancel 15% of what the rest adds to the mean coefficient. In the coarser set that share is 12%.", "In DFT the crystal passes our test of stability at the wavevectors that give these numbers, near the volume that zero-point motion gives it. It is stable throughout the zone in the learned potentials PET-OMAD, PET-MAD and PET-OMat, on structures that the potentials relaxed and DFT didn't.", "A separate calculation of its harmonic spectrum, by frozen waves, found no imaginary mode at its own wavevectors."]}, "run_times": {"this_property": ["The learned potential PET-OMAD, relaxation, and quasi-harmonic phonons in supercells (12-atom unit cell): 98 s on 4 vCPUs (AMD EPYC).", "The learned potential PET-MAD, relaxation, and quasi-harmonic phonons in supercells (12-atom unit cell): 2.5 min on 4 vCPUs (AMD EPYC).", "The learned potential PET-OMat, relaxation, and quasi-harmonic phonons in supercells (12-atom unit cell): 71 s on 4 vCPUs (Intel Xeon).", "r²SCAN single point, 78 runs: from 4 s (12 atoms, 192 k-points) to 63 s (24 atoms, 32 k-points) on 4 vCPUs, summing to 43 min.", "r²SCAN single point, 48 runs (48 atoms): from 12 s (16 k-points) to 60 s (3×3×3 k-mesh) on 16 vCPUs, summing to 17 min.", "Together these used 7.8 vCPU-hours."]}}